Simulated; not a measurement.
{"formula": "CaNi4B4", "space_group": "P4_2/n", "property": "orbital make-up of the electronic states", "method": {"name": "r²SCAN, with Löwdin's projections of the states", "program": "our DFT code", "known_error": "In our tests on 61 crystals, our DFT code and VASP agreed within 0.05 eV on a centre and 1 point on a share nine times in ten, but another choice of orbitals often changes a share by 10 to 60% of itself, and typically moves a centre by 0.1 eV, or by 0.3 for an early metal's d and 0.7 for a metal's p."}, "notes": ["Our DFT code projects the states on free atoms' orbitals, made orthogonal by Löwdin's method, and our own script averages over energy, so counts and shares are approximate.", "A shell's centre is the mean energy of the middle 80% of its filled states, over all its element's atoms, and its marks are the means around their 10% and 90% points. Its count includes its share of the bonds, so a formally empty shell has one too.", "Energies are from the Fermi level, and states are counted down to −12 eV, or −17 for B 2p. A shell may have gaps between its marks, so its centre is a mean and needn't be a level. Weight in a distant band can pull a mark far out, and the centre too.", "Densities of states are of both spins, and are converged to about 5%, except beside narrow peaks and in dips. Those at the Fermi level are averaged over about 0.1 eV, so beside a steep edge they take in its tail.", "The rest of the states lies in shells that aren't named, such as most elements' outer s, or in no orbital, as between the atoms. Most metals' empty p shells aren't projected on, so their neighbours' counts and shares take in part of that weight.", "The empty d shell of Ca is projected on for the shares, and not for the counts.", "The d shell of Ca is wide enough to take in part of the neighbours' states, so its weight at the Fermi level can be too high."], "structure": {"origin_choice": 2, "cell": {"a": 7.048, "c": 3.762}, "sites": [["Ca", "2a", 0.25, 0.25, 0.25], ["Ni", "8g", 0.1096, 0.6386, 0.1439], ["B", "8g", 0.0485, 0.9181, 0.1462]], "relaxed_in": "r²SCAN", "starting_structure": "a calculated one from the Alexandria database"}, "values": {"filled_shells": {"Ni 3d": {"electrons_per_atom": 8.7, "centre_eV": -2.85, "lower_mark_eV": -5.0, "upper_mark_eV": -1.1}, "B 2p": {"electrons_per_atom": 2.8, "centre_eV": -4.51, "lower_mark_eV": -8.2, "upper_mark_eV": -1.3}}, "states_at_the_fermi_level_per_eV_per_atom": 0.44, "mean_states_per_eV_per_atom_in_ranges_from_the_fermi_level": {"−1.5 to 0 eV": 0.46, "−0.3 to 0 eV": 0.47, "0 to 0.3 eV": 0.41, "0 to 1.5 eV": 0.35}, "shares_at_the_fermi_level_percent": {"Ni 3d": 56, "B 2p": 29, "Ca 3d": 7, "the rest": 8}, "states_at_the_fermi_level_per_eV_per_atom_of_its_element": {"Ca 3d": 0.27, "Ni 3d": 0.55, "B 2p": 0.29}}, "ground_state": {"method": "r²SCAN", "program": "our DFT code", "energy_above_hull_meV_per_atom": 51, "magnetic_order": "none"}, "notes_on_the_results": {"notes": ["Within 1.5 eV of the Fermi level the density of states, per eV and atom and averaged over about 0.1 eV, is highest (0.61) at the lower end of that range. Within 1.5 eV of the Fermi level it is lowest (0.23) at the upper end of that range."]}, "run_times": {"this_property": ["Our DFT code, r²SCAN single point with density of states, 2 runs (18 atoms, 250 k-points, 1,800-point k-mesh for the density of states): 36 to 40 s each on 16 vCPUs (AMD EPYC).", "Of these, the runs added for the analysis of the shells (methods run: r²SCAN) used 9.6 vCPU-minutes.", "Of these, the runs added for the analysis of the Fermi level (methods run: r²SCAN) used 11 vCPU-minutes.", "A calculation may also rest on runs that weren't added for it."]}}